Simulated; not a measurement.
{"formula": "KEu(SO4)2·H2O", "space_group": "P2_1/c", "property": "band gap", "method": {"name": "HSE06, without phonons or spin–orbit coupling", "program": "dft", "known_error": "We have no test on trivalent europium, whose empty 4f level may set the gap, and in our tests on three chalcogenides of divalent europium, whose gaps start from 4f levels, HSE06 was 1 to 1.5 eV narrower than the measured gap."}, "notes": ["HSE06's band edges were sought on its k-mesh, at points where the ground state's bands lie at or near their edges, and where its own levels pointed to a narrower gap. So a place that symmetry doesn't fix is usually taken from those bands, and is only rough.", "HSE06 with spin–orbit coupling isn't set up here for magnets.", "Spin–orbit coupling, which is left out, splits a partly filled f shell, and may change this gap markedly.", "Coordinates of k are in the reciprocal axes of the conventional cell.", "The remaining notes are on the crystal's structure and ground state.", "r²SCAN puts Eu's filled 4f levels too high, which narrows the gap of a compound of divalent Eu or closes it, and its volume can be 5% too small. It also binds trivalent Eu too weakly, by about 0.6 eV for each Eu atom beyond its usual error, in our test against measurement.", "r²SCAN can choose the wrong magnetic order, or give one to a crystal that really has none."], "caution": "The crystal's structure or ground state is in some doubt; see the notes after the results.", "structure": {"cell": {"a": 10.355, "b": 8.081, "c": 10.47, "beta": 119.33}, "sites": [["K", "4e", 0.2035, 0.1617, 0.185], ["Eu", "4e", 0.253, 0.6333, 0.0431], ["H", "4e", 0.3221, 0.5159, 0.4823], ["H", "4e", 0.4371, 0.5517, 0.6415], ["S", "4e", 0.0457, 0.6515, 0.1774], ["S", "4e", 0.5002, 0.7117, 0.9073], ["O", "4e", 0.0639, 0.7812, 0.0869], ["O", "4e", 0.0835, 0.715, 0.3232], ["O", "4e", 0.1101, 0.0939, 0.3937], ["O", "4e", 0.1449, 0.5134, 0.1868], ["O", "4e", 0.3348, 0.5761, 0.5681], ["O", "4e", 0.3753, 0.6152, 0.9024], ["O", "4e", 0.4099, 0.102, 0.6324], ["O", "4e", 0.4097, 0.2119, 0.9498], ["O", "4e", 0.4365, 0.6595, 0.2914]], "relaxed_in": "r²SCAN", "starting_structure": "a calculated one from the Materials Project"}, "values": {"band_gap_eV": 2.93, "gap_type": "direct", "valence_top_at": "near k = (0.5, 0.33, 0)", "conduction_bottom_at": "near k = (0.5, 0.33, 0)", "least_direct_gap_eV": 2.93, "band_gap_with_spin_orbit_eV": null}, "ground_state": {"method": "r²SCAN", "program": "dft", "energy_above_hull_meV_per_atom": 0, "band_gap_eV": 0.5, "magnetic_order": "ferromagnetic", "kind_of_order_is_decided_in_this_method": false}, "notes_on_the_results": {"notes": ["Both edges belong to the majority spin.", "The conduction bands are as low at the zone-boundary point k = (0.5, 0, 0), to within 0.01 eV.", "The remaining notes are on the crystal's structure and ground state.", "Its Eu has a moment of about 6 μB, which marks it as trivalent, or nearly so. The real trivalent ion has no moment in its ground state, since its orbital moment, which is left out here, cancels its spin. r²SCAN also puts its one empty majority-spin 4f level at or just above the Fermi level, which closes any real gap or makes it far too narrow.", "The magnetic order is undecided, since the lowest states are too close to rank with confidence."]}, "run_times": {"this_property": ["HSE06 single point with band energies (60 atoms, 12 k-points, bands at 4 k-points, spin-polarised): 2.3 min on 32 vCPUs (AMD EPYC)."]}}